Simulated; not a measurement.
{"step": "Ga• + HF → Ga–F + H", "site": "a dangling bond on Ga, backed by three As", "place": "1.0 Å into the GaAs from interface 2, the lower (110) face of GaAs under HfO₂", "stack": "HfO₂ on GaAs(110)", "series": ["a molecule that passivates one dangling bond and frees an H atom (at H104, a dangling bond on Ga, backed by three As) in a stack of HfO₂ on GaAs(110), by the molecule", "the step X• + HF → X–F + H (X is the site's own atom), at the dangling bonds in a stack of HfO₂ on GaAs(110)"], "model": "The clean cell has 217 atoms and is 11.3 × 12.0 Å in the plane. It repeats 16 Å of GaAs and 11 Å of amorphous HfO₂, with no vacuum. The cell is a periodic stack of 16 Å of GaAs(110), at its own r²SCAN lattice in the plane, and 11 Å of amorphous HfO₂, of about 9.7 g/cm³. The channel's two faces have 10 As–Hf, 10 Ga–O, 2 Ga–H and 2 As–H bonds. The film has just enough oxygen to close every shell. The learned potentials NEP89 and PET-MAD melted the film and cooled it over about 160 ps, with restraints that kept the faces' chosen bonds, the layers and a small dipole, and kept it from crystallising. It was chosen from several such quenches for a clean gap and a weak field in the channel, in r²SCAN. r²SCAN made and undid 12 defects in it, to let it settle, and relaxed its atoms and its period. A real interface has many local structures, and this is only one model. Its faces' As was allowed to bond to the film's metal but not to O, which sets a large dipole. One As atom there is threefold. In HSE06 the film's bands, and probably its defects' levels with them, lie 1.1 eV lower against the channel than on a cation-terminated (001) face, and the barrier for electrons is 1.0 eV in place of 2.1.", "method": "Plane-wave PAW DFT in our DFT code, with waves that fade out about a cutoff of 510 eV and end at 561, the one k-point (¼, ¼, ¼) and 0.01 eV of Gaussian smearing. A model of springs sketched routes for this step, with its possible partners and the sides from which they meet. A learned potential followed those, and proposed 4 routes. The meta-GGA r²SCAN took a single point at each one's top, and relaxed the ends of each, with all atoms free in a fixed lattice. It ran a climbing-image nudged elastic band of five inner images on 2 of them, and the one with about the lowest top is given, with a preference for the named bonds and for low ends. The values in the screened hybrid HSE06, the double range-separated hybrid HISS, the long-range corrected hybrid LC-ωPBE, r²SCAN+rVV10 and the GGA RPBE are single points on r²SCAN's structures. The periodic images of each stage's fitted dipole are removed by this study's own model of layered dielectrics. Every functional's start, top and end were solved with a search for lower electronic states. This is one step at one site of one model, and another mechanism can be lower. The energies have no vibrations, tunnelling or temperature.", "known_errors": "Against 10 measured activation energies of H₂'s reaction with dangling bonds and of the H's loss, with zero-point terms, HSE06 was 0.35 eV off on average (16% of their size). That missed our marks, but beat predicting no change between like cases. The others' mean misses were: HISS 0.36 eV (17%), r²SCAN 0.39 eV (18%). At the Si and Ge of a channel, its barriers counted from H₂ in the gas were on average 0.33 eV too low (21%), and its energies to free an H atom 0.48 eV too high (18%). Some of the measured barriers count from H₂ dissolved in the oxide, which could move that first error by 0.1 eV (6%) either way. Those are all in Si, SiGe, SiC or SiO₂, and no other material's, passivant's or step's energy was checked. In 162 cases drawn at random, a wider search from another seed found a top over 0.1 eV lower in r²SCAN for 11, by up to 1.05 eV (65% of its barrier). In 124 cases, VASP's r²SCAN barrier on the same structures differed by 0.01 eV on average (0.9%). A site alone was relaxed once from the clean stack's structure, with no search for lower forms. ", "notes": ["In r²SCAN the H that is given off ends bonded to As9, and not as a free atom.", "The hybrids' values are single points on r²SCAN's path.", "In HSE06, HISS, LC-ωPBE, r²SCAN, r²SCAN+rVV10 and RPBE the top has an electron in the stack's own bands, or on atoms further from the site. Its energy then may depend on this thin cell, so no barrier or reaction energy uses it."], "conventions": "The reaction energy is the end's less the start's. Each is this route's own local minimum, with the reactants or the products side by side, and their lowest form can lie well under it. Atoms keep their numbers in the clean stack, but for added ones and the site's own H, which follow those, and z runs across the layers. Each near atom is given in one periodic image, so a bond may cross the cell's edge. An IAO charge is an atom's charge in our DFT code's intrinsic atomic orbitals.", "bonds_in_r²SCAN": {"broken": ["F218–H219"], "formed": ["Ga2–F218", "As9–H219"]}, "reaction_energy_eV": {"HSE06": -0.83, "HISS": -1.01, "LC-ωPBE": -1.24, "r²SCAN": -0.94, "r²SCAN+rVV10": -0.92, "RPBE": -0.57}, "eV over the neutral dangling bond alone and HF in the gas": {"start": {"HSE06": 0.24, "HISS": 0.24, "LC-ωPBE": 0.27, "r²SCAN": 0.08, "r²SCAN+rVV10": -0.09, "RPBE": 0.62}, "end": {"HSE06": -0.59, "HISS": -0.78, "LC-ωPBE": -0.97, "r²SCAN": -0.87, "r²SCAN+rVV10": -1.01, "RPBE": 0.04}}, "eV over the neutral passivated site alone and a free H atom": {"start": {"HSE06": -0.36, "HISS": -0.2, "LC-ωPBE": -0.01, "r²SCAN": -0.36, "r²SCAN+rVV10": -0.43, "RPBE": -0.41}, "end": {"HSE06": -1.19, "HISS": -1.21, "LC-ωPBE": -1.25, "r²SCAN": -1.3, "r²SCAN+rVV10": -1.35, "RPBE": -0.98}}, "reaction_energy_between_the_separated_parts_eV": {"HSE06": 0.6, "HISS": 0.43, "LC-ωPBE": 0.28, "r²SCAN": 0.44, "r²SCAN+rVV10": 0.34, "RPBE": 1.02}, "agreement_of_the_functionals": {"all_give_the_reaction_energy_one_sign": true}, "paths": {"r²SCAN": {"distance_along_it_angstrom": [0.0, 0.65, 1.35, 2.03, 2.74, 3.48, 4.17], "uncorrected_energy_eV": [0.0, 0.2, -0.37, -0.59, -0.67, -0.85, -0.93], "lengths_angstrom": {"Ga2–F218": [2.94, 2.34, 1.86, 1.86, 1.86, 1.85, 1.86], "As9–H219": [2.32, 2.2, 1.57, 1.52, 1.51, 1.51, 1.51], "F218–H219": [0.95, 0.98, 1.66, 2.18, 2.7, 2.99, 3.13]}}}, "hydrogen's_vibrations_in_r²SCAN": {"moving_atoms_with_all_others_held": ["H219"], "harmonic_modes_per_cm": {"start": [536, 622, 3242], "top": [612, 713, 2622], "end": [554, 571, 2161]}, "note": "The top's unstable mode needs atoms that are held here, so it isn't among these, and the top's zero-point term keeps a mode too many.", "zero_point_energy_to_add_eV": {"barrier": {"H": -0.028, "D": -0.02}, "reverse_barrier": {"H": 0.041, "D": 0.029}, "reaction_energy": {"H": -0.069, "D": -0.049}}}, "electrons_in_HSE06": {"gap of GaAs, eV": 1.25, "start": {"iao_charges": {"F218": -0.47, "H219": 0.44, "Ga2": 0.09}, "hirshfeld_spins": {"Ga2": 0.26, "As3": 0.08, "As14": 0.07, "As1": 0.07}, "localised orbitals over the valence edge of GaAs": [{"eV": 1.07, "spin": "up", "filling": 1.0, "largest_shares": {"Ga2": 0.27, "As3": 0.08, "As1": 0.07, "As14": 0.07}}]}, "top": {"iao_charges": {"F218": -0.43, "H219": 0.41, "Ga2": 0.29}, "hirshfeld_spins": {"Ga10": 0.08, "As9": 0.04, "Ga2": 0.04, "As14": 0.03}}, "end": {"iao_charges": {"F218": -0.55, "H219": 0.01, "Ga2": 0.44}, "hirshfeld_spins": {"Ga8": 0.27, "Hf187": 0.13, "As20": 0.11, "As7": 0.08}, "localised orbitals over the valence edge of GaAs": [{"eV": 0.84, "spin": "up", "filling": 1.0, "largest_shares": {"Ga8": 0.26, "As20": 0.12, "Hf187": 0.08, "As7": 0.08}}]}}, "ends_in_r²SCAN": {"start": [{"atom": "F218", "bonds_angstrom": {"H219": 0.954}}, {"atom": "H219", "bonds_angstrom": {"F218": 0.954}}, {"atom": "Ga2", "bonds_angstrom": {"As1": 2.465, "As14": 2.468, "As3": 2.472}, "bond_angles_degrees": [114.0, 120.6, 124.5]}], "end": [{"atom": "F218", "bonds_angstrom": {"Ga2": 1.859, "Hf184": 2.545}, "bond_angles_degrees": [140.0]}, {"atom": "H219", "bonds_angstrom": {"As9": 1.514}}, {"atom": "Ga2", "bonds_angstrom": {"F218": 1.859, "As14": 2.468, "As1": 2.478, "As3": 2.486}, "bond_angles_degrees": [98.3, 106.3, 109.9, 110.0, 114.5, 118.0]}]}, "near_atoms_in_r²SCAN_angstrom": {"start": {"H219": [0.01, -0.01, -0.13], "F218": [-0.8, 0.49, -0.21], "As9": [1.96, -1.0, 0.65], "O153": [-0.47, -0.85, -2.45], "O132": [0.88, 1.77, -1.9], "Ga2": [-2.93, 0.94, 1.76], "Ga19": [0.73, -0.96, 2.83], "As14": [-0.79, 1.01, 2.99], "Hf184": [-0.84, 1.25, -2.9], "Ga8": [3.14, 1.15, 0.74], "O209": [-2.63, 1.42, -2.02], "Hf200": [-1.66, -2.44, -2.36], "As7": [1.79, 3.23, 0.88], "Hf113": [1.21, -1.53, -3.52], "O118": [-1.05, 3.26, -2.08], "O186": [2.86, -0.64, -2.86], "O138": [0.5, -3.2, -2.59], "As3": [-3.96, -1.13, 0.86], "O107": [3.77, 1.62, -1.1], "O167": [-3.35, -1.37, -2.24], "Ga10": [3.57, -2.84, 1.05], "Hf214": [-3.04, 3.47, -1.61], "As1": [-4.0, 3.01, 0.98], "Ga28": [-2.2, 1.02, 5.02], "Ga13": [-5.12, -0.91, 3.0], "As25": [-3.69, -0.93, 5.02], "Ga18": [-5.22, 3.0, 3.1]}, "top, those over 0.1 Å from the start": {"H219": [0.0, 0.0, 0.0], "As9": [1.88, -0.94, 0.67], "Ga2": [-2.58, 0.87, 1.37], "As1": [-3.89, 2.92, 1.01]}, "end, those over 0.1 Å from the start": {"H219": [1.38, -1.11, -0.19], "F218": [-1.08, 0.83, -0.3], "As9": [2.32, -0.84, 0.97], "Ga2": [-2.34, 0.89, 1.07], "Ga19": [0.71, -0.96, 2.94], "Hf184": [-0.89, 1.24, -2.8], "Ga8": [3.51, 1.42, 0.69], "O209": [-2.74, 1.49, -2.07], "As3": [-3.86, -1.07, 0.9], "O107": [3.7, 1.57, -1.33], "Ga10": [3.68, -2.9, 1.11], "As1": [-3.79, 2.9, 1.04], "Ga13": [-5.03, -0.94, 3.06], "Ga18": [-5.11, 2.92, 3.1]}}, "other_routes_in_r²SCAN": ["Its top lies 0.00 eV over the given one's."], "run_times": ["r²SCAN relaxation in our DFT code (217 atoms): 143 s on 16 vCPUs (AMD EPYC).", "r²SCAN single point with a search for lower states in our DFT code, 6 runs (216 to 218 atoms): 267 to 512 s each on 32 vCPUs (AMD EPYC, Intel Xeon).", "sketches of the reaction's routes from a model of springs: 3 s on 2 vCPUs (AMD EPYC).", "searches for saddles and their ends with a learned potential, and not DFT (218 atoms): 64 s on one shared H100.", "r²SCAN single point in our DFT code, 4 runs (218 atoms): 98 to 133 s each on 32 vCPUs (AMD EPYC).", "r²SCAN relaxation of a reaction's end in our DFT code, 9 runs (216 to 218 atoms): 238 to 353 s each on 32 vCPUs (AMD EPYC, Intel Xeon).", "r²SCAN elastic band in our DFT code, 2 runs (218 atoms): 3,993 to 6,757 s each on 32 vCPUs (AMD EPYC).", "r²SCAN relaxation of a reaction's end in our DFT code (217 atoms): 267 s on 16 vCPUs (AMD EPYC).", "HSE06 single point with a search for lower states in our DFT code, 6 runs (216 to 218 atoms): 64 to 90 s each on one H200.", "HISS single point with a search for lower states in our DFT code, 3 runs (217 to 218 atoms): 87 to 111 s each on one H100.", "HISS single point with a search for lower states in our DFT code, 3 runs (216 to 218 atoms): 84 to 105 s each on one H200.", "RPBE single point with a search for lower states in our DFT code, 6 runs (216 to 218 atoms): 156 to 367 s each on 32 vCPUs (AMD EPYC, Intel Xeon).", "r²SCAN+rVV10 single point with a search for lower states in our DFT code, 6 runs (216 to 218 atoms): 186 to 386 s each on 32 vCPUs (AMD EPYC, Intel Xeon).", "LC-ωPBE single point with a search for lower states in our DFT code, 4 runs (216 to 218 atoms): 145 to 205 s each on one H200.", "LC-ωPBE single point with a search for lower states in our DFT code, 2 runs (217 to 218 atoms): 150 to 516 s each on one H100.", "r²SCAN displacements of hydrogen in our DFT code, 3 runs (218 atoms): 469 to 544 s each on 32 vCPUs (AMD EPYC)."]}